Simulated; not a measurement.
{"formula": "LuCuS2", "space_group": "P3m1", "property": "Seebeck coefficient against doping and temperature", "of": {"carriers": "holes"}, "method": {"name": "Boltzmann equation at a constant relaxation time, on r²SCAN's bands with spin–orbit coupling", "program": "The DFT code and BoltzTraP2 26.3.1", "known_error": "In our only tests with gaps over 1 eV in r²SCAN, on three oxides and TiCoSb, whose gaps reach 2.2 eV, it fell short of all 14 measured coefficients, typically by a third."}, "notes": ["BoltzTraP2 interpolated the bands from 304 k-points that symmetry leaves distinct, and misses further points near the edges by about 2 meV.", "Each mass is that of one parabolic band with as many holes and the same conductivity or Seebeck coefficient.", "The values without an axis are for grains of all orientations side by side.", "While one sign of carrier conducts, the coefficient depends on how the relaxation time changes with energy, and not on its length. The second set of values has scattering in proportion to the density of states, which in doped crystals missed measurements by more, nearly always falling short, and sometimes had the wrong sign.", "Doping only moves the Fermi level in the static crystal's bands, which is crude at 10²¹ per cm³. Phonon drag and polarons are left out, and whether the crystal can be so doped or so heated isn't calculated.", "The remaining notes are on the crystal's structure and ground state.", "r²SCAN puts Cu's and Ag's filled d levels too high, so such a compound's gap is typically 0.6 to 1.1 eV too narrow, and can close."], "caution": "Some of these results are doubtful; see the notes after them.", "structure": {"cell": {"a": 3.839, "c": 6.069}, "sites": [["Lu", "1a", 0, 0, 0], ["Cu", "1b", "1/3", "2/3", 0.3935], ["S", "1b", "1/3", "2/3", 0.7696], ["S", "1c", "2/3", "1/3", 0.267]], "relaxed_in": "r²SCAN", "starting_structure": "a calculated one from the Materials Project"}, "values": {"net_doping_per_cm3": [1e+18, 1e+19, 1e+20, 1e+21], "seebeck_coefficient_microvolt_per_K": {"300 K": [520, 324, 153, 67], "600 K": [646, 449, 262, 119], "900 K": [720, 522, 329, 160]}, "seebeck_coefficient_with_scattering_by_density_of_states_microvolt_per_K": {"300 K": [448, 254, 85, 39], "600 K": [556, 359, 175, 67], "900 K": [628, 431, 240, 96]}, "seebeck_coefficient_by_axis_microvolt_per_K": {"a": {"300 K": [512, 316, 143, 67], "600 K": [637, 440, 254, 120], "900 K": [716, 518, 326, 162]}, "c": {"300 K": [547, 352, 180, 68], "600 K": [670, 472, 282, 118], "900 K": [730, 532, 336, 154]}}, "conductivity_over_relaxation_time_1e18_per_ohm_m_s": {"300 K": [0.036, 0.35, 3.2, 26], "600 K": [0.029, 0.29, 2.8, 26], "900 K": [0.027, 0.27, 2.7, 25]}, "conductivity_over_relaxation_time_by_axis_1e18_per_ohm_m_s": {"a": {"300 K": [0.042, 0.41, 3.6, 26], "600 K": [0.032, 0.32, 3.0, 26], "900 K": [0.028, 0.28, 2.8, 25]}, "c": {"300 K": [0.024, 0.24, 2.4, 26], "600 K": [0.025, 0.25, 2.5, 25], "900 K": [0.024, 0.24, 2.4, 24]}}, "undoped_seebeck_coefficient_microvolt_per_K": {"900 K": -157}, "undoped_seebeck_coefficient_with_scattering_by_density_of_states_microvolt_per_K": {"900 K": 188}, "undoped_seebeck_coefficient_by_axis_microvolt_per_K": {"a": {"900 K": -327}, "c": {"900 K": 727}}, "undoped_conductivity_over_relaxation_time_1e18_per_ohm_m_s": {"900 K": 0.00069}, "undoped_conductivity_over_relaxation_time_by_axis_1e18_per_ohm_m_s": {"a": {"900 K": 0.00087}, "c": {"900 K": 0.00034}}, "undoped_carriers_of_each_sign_per_cm3": {"900 K": 1.1e+16}, "fermi_level_below_the_valence_band_top_eV": {"300 K": [-0.09, -0.03, 0.05, 0.21], "600 K": [-0.25, -0.13, 0.0, 0.19], "900 K": [-0.43, -0.25, -0.07, 0.16]}, "conductivity_mass_in_electron_masses": {"300 K": [0.79, 0.8, 0.89, 1.1], "600 K": [0.96, 0.96, 1.0, 1.1], "900 K": [1.0, 1.0, 1.1, 1.1]}, "seebeck_mass_in_electron_masses": {"300 K": [1.2, 1.2, 1.3, 2.3], "600 K": [1.6, 1.6, 1.7, 2.2], "900 K": [1.9, 1.9, 2.0, 2.2]}, "highest_power_factor_over_relaxation_time_1e10_W_per_m_K2_s": {"300 K": 12, "600 K": 36, "900 K": 64}, "doping_at_that_power_factor_per_cm3": {"300 K": 1e+21, "600 K": 1e+21, "900 K": 1e+21}, "seebeck_coefficient_at_that_power_factor_microvolt_per_K": {"300 K": 67, "600 K": 119, "900 K": 160}, "with_a_coefficient_of_at_least_100_microvolt_per_K": {"highest_power_factor_over_relaxation_time_1e10_W_per_m_K2_s": {"300 K": 9.0}, "doping_at_that_power_factor_per_cm3": {"300 K": 3e+20}, "seebeck_coefficient_at_that_power_factor_microvolt_per_K": {"300 K": 100}}, "gap_of_these_bands_eV": 1.62}, "ground_state": {"method": "r²SCAN", "program": "dft", "energy_above_hull_meV_per_atom": 0, "magnetic_order": "none"}, "notes_on_the_results": {"notes": ["The bands have a gap of 1.62 eV, against a gap of 1.63 eV without spin–orbit coupling.", "Within 0.3 eV of their top, the valence bands have maxima at Γ (one valley, shared by 2 bands) and at Γ (one valley, 0.17 eV lower).", "The undoped values hang on the gap, and the coefficient above all on the assumption that electrons and holes have the same relaxation time. At 900 K the two sets disagree even in its sign, so the bands alone don't settle it. At 900 K they hold only for a perfect crystal, since a real one's defects can outnumber so few carriers. At 900 K the coefficient can be tens of μV/K off, since the sums count no state over 18 kT from the Fermi level. At 300 and 600 K the gap is too wide for the sums to give them.", "The highest power factor is sought among the dopings of 10¹⁷ to 10²¹ per cm³ that give the coefficient the carriers' own sign, and leave the Fermi level within 0.5 eV of the gap. At 300, 600 and 900 K it is still rising at one of those limits. At 300 K its coefficient is under 100 μV/K in size, so the carriers' own conduction of heat would leave a poor thermoelectric."]}, "run_times": {"this_property": ["r²SCAN+SOC single point with band energies, 2 runs (4 atoms, 144 k-points): 18 s (bands at 86 k-points) and 23 s (bands at 69 k-points) on 4 vCPUs (AMD EPYC).", "r²SCAN+SOC single point with band energies (4 atoms, 144 k-points, bands at 189 k-points): 15 s on 16 vCPUs (AMD EPYC).", "BoltzTraP2, band interpolation and Boltzmann transport (4 atoms, 10 bands, 304 irreducible k-points): 9 s on 4 vCPUs (AMD EPYC).", "BoltzTraP2, band interpolation and search for valleys (4 atoms, 10 bands, 304 irreducible k-points): 6 s on 4 vCPUs (AMD EPYC).", "Together these used 7.7 vCPU-minutes."]}}